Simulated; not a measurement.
{"material": "AlN with Sc on 33.3% of the cation sites, with the dopants in quasi-random arrangement 2, stress-free", "series": ["AlN with 16 Sc on cation sites, in a cell of 48 formula units, stress-free: the dopants' arrangement changes", "AlN with n Sc on cation sites, in a cell of 48 formula units, with the dopants in quasi-random arrangement 2, stress-free: the number n changes"], "method": "Plane-wave PAW DFT in our DFT code, with static nuclei, in a neutral periodic cell of 48 formula units, Al32Sc16N48. Structures were searched with the learned potential PET-MAD, which also proposed the steps, and relaxed on r²SCAN+rVV10's forces at the k-point (¼, ¼, ¼). Values in r²SCAN, PBEsol and LDA are each relaxed again in that functional, on its own lattice, and HSE06's are single points on the r²SCAN+rVV10 structures. Energies, gaps and charges are taken on four k-points that include Γ, after a search for lower electronic states, which also tries spin in the main method, and in the others if the gap is narrow. A gap is between the last filled and the first empty level there, a defect's included. The smooth cutoff is centred at 570 eV, or 510 eV in HSE06. The cell's size and c/a are free, and it keeps its hexagonal shape. The cations are in one fixed quasi-random arrangement. Coordinations are Hoppe's effective ones, with their weighted bond lengths. The dopants' and vacancies' sites aren't searched again in the reversed state, so it can differ in energy. Uniform reversal is a climbing elastic band on which the columns of atoms along c are held in step. The atoms are otherwise free. A barrier is its top over the starting state. That top wasn't tested for a second unstable direction, so a lower way may lie beside it. The polarisation is half the charge that a reversal moves along c, by Berry phases. Those phases, and the images' and the reversed state's energies, are at (¼, ¼, ¼). The steepest slope is the field along c at which the band's own path would run downhill throughout. Nothing is relaxed in a field, so it only estimates the intrinsic coercive field. Real films switch by nuclei and moving walls, at lower fields. The free path holds no atoms, and its barrier depends on the cell's size. It was searched with PET-MAD, on which its way between the saddles rests. The other methods have only the saddle that is highest in the main one.", "known_errors": ["The checks against measurements give mean differences, for r²SCAN+rVV10 unless another method is named. Our marks were set beforehand. A value's is in brackets, and changes between compositions or stresses have to be within 50% of their size, with 80% going the right way.", "The polarisation, against the remanent one of AlScN, AlBN, AlYN, AlGdN, GaScN and ZnMgO films: 7% off on 15 values (mark 10%); the changes are 37% off; 6 of 6 go the right way. This met our marks.", "The steepest slope of a uniform reversal's energy against its polarisation, in stress-free cells, against alloy films' coercive fields: 4.0 times as large on 9 values (mark 50%). This missed our marks. In clamped AlScN it's 6 times. Films switch by nuclei and moving walls.", "That slope's relative changes, against those of coercive fields: the changes are 39% off; 12 of 14 go the right way. This met our marks.", "Barriers have no measured values. Other dopants weren't checked, nor the effects of vacancies.", "VASP's r²SCAN+rVV10 differs by 1% on 6 barriers (of 228 meV per formula unit on average).", "In undoped crystals, on 24 barriers (of 409 meV per formula unit on average), the differences from the RPA are 3% for r²SCAN+rVV10, 4% for r²SCAN, 8% for PBEsol, 4% for LDA and 2% for HSE06.", "The free path is searched twice, the second time harder, and the lower sound one is kept. ", "Our DFT code warns that the Berry phases' mesh is coarse, but 2×2×4 k-points changed 7 polarisations by 0.2% at most.", "Another quasi-random arrangement of the dopants changed 12 uniform barriers by 4% on average, and 19 meV per formula unit at most."], "starting_state": {"r²SCAN+rVV10": {"a_A": 3.264, "c_A": 4.984, "c_over_a": 1.527, "mean_u": 0.396, "least_and_most_buckling_of_a_column_A": [0.33, 0.61], "volume_per_cation_site_A3": 22.99, "by_element": {"Al": {"coordination": 4.0, "bond_A": 1.906, "bader_charge_e": 2.49}, "Sc": {"coordination": 4.0, "bond_A": 2.075, "bader_charge_e": 1.88}, "N": {"coordination": 3.8, "bond_A": 1.946, "bader_charge_e": -2.29}}}, "gap_eV": {"r²SCAN+rVV10": 3.84, "HSE06": 4.71}}, "uniform_reversal": {"by the layered hexagonal structure": {"motion": "Each buckled layer flattens, and buckles the other way.", "barrier_meV_per_formula_unit": {"r²SCAN+rVV10": 81.5, "r²SCAN": 90.6, "PBEsol": 53.1, "LDA": 46.7, "HSE06": 80.1}, "polarisation_uC_per_cm2": {"r²SCAN+rVV10": 109.2, "r²SCAN": 110.1, "PBEsol": 107.3, "LDA": 107.4}, "steepest_slope_as_a_field_there_and_back_MV_per_cm": {"r²SCAN+rVV10": [12.9, 12.5], "r²SCAN": [14.0, 13.7], "PBEsol": [9.3, 9.0], "LDA": [8.7, 8.4]}, "reversed_state's_energy_meV_per_formula_unit": {"r²SCAN+rVV10": 1.8, "r²SCAN": 1.8, "PBEsol": 1.7, "LDA": 1.9}, "r²SCAN+rVV10": {"anions'_mean_travel_against_the_cations_A": 1.037, "effective_charge_of_an_anion_over_that_travel_e": -3.02, "images": {"charge_switched_uC_per_cm2": [0.0, 7.5, 17.0, 30.1, 48.4, 72.9, 110.4, 145.4, 170.1, 188.4, 201.4, 210.9, 218.4], "energy_meV_per_formula_unit": [0.0, 6.2, 22.4, 46.2, 70.1, 80.9, 74.7, 80.8, 70.1, 46.6, 23.7, 7.8, 1.8], "largest_force_left_eV_per_A": 0.06}}, "top": {"r²SCAN+rVV10": {"a_A": 3.401, "c_A": 4.391, "c_over_a": 1.291, "mean_u": 0.4684, "least_and_most_buckling_of_a_column_A": [0.09, 0.16], "volume_per_cation_site_A3": 21.99, "by_element": {"Al": {"coordination": 4.2, "bond_A": 1.946, "bader_charge_e": 2.51}, "Sc": {"coordination": 4.7, "bond_A": 2.106, "bader_charge_e": 1.88}, "N": {"coordination": 4.2, "bond_A": 1.99, "bader_charge_e": -2.3}}}, "gap_eV": {"r²SCAN+rVV10": 2.1, "HSE06": 2.94}}}}, "lowest_free_path_found": {"search": "PET-MAD relaxed 10 paths, towards 1 reversed state. The one that was kept, by its r²SCAN+rVV10 top, began as the route by the layered hexagonal structure, taken by single columns. It has 18 high summits in PET-MAD, of which r²SCAN+rVV10 refined 1.", "barrier_meV_per_formula_unit": {"r²SCAN+rVV10": 62.8, "r²SCAN": 61.4, "PBEsol": 57.5, "HSE06": 60.1}, "r²SCAN+rVV10": {"barrier_eV_per_cell": 3.01, "barrier_over_the_lowest_uniform_one": 0.77, "columns_at_the_top": {"under a fifth of the way": 5, "on their way": 1, "over four fifths of the way": 18}}, "top": {"r²SCAN+rVV10": {"a_A": 3.288, "c_A": 4.943, "c_over_a": 1.504, "mean_u": 0.5566, "least_and_most_buckling_of_a_column_A": [-0.59, 0.58], "volume_per_cation_site_A3": 23.14, "by_element": {"Al": {"coordination": 3.9, "bond_A": 1.902, "bader_charge_e": 2.5}, "Sc": {"coordination": 4.0, "bond_A": 2.079, "bader_charge_e": 1.89}, "N": {"coordination": 3.7, "bond_A": 1.943, "bader_charge_e": -2.29}}}, "gap_eV": {"r²SCAN+rVV10": 3.08, "HSE06": 3.94}}}, "changes": {"from": "AlN with Sc on 33.3% of the cation sites, stress-free", "the barrier to uniform reversal by the layered hexagonal structure, in meV per formula unit": {"r²SCAN+rVV10": -0.3, "r²SCAN": -0.6, "PBEsol": 0.4, "LDA": 0.7, "HSE06": -0.2, "methods_agree_on_the_sign": "too close to tell"}, "the barrier on the lowest free path found, in meV per formula unit": {"r²SCAN+rVV10": 2.8, "r²SCAN": 3.3, "PBEsol": 0.6, "HSE06": 3.2, "methods_agree_on_the_sign": "too close to tell among these, but there is no value in LDA"}, "the polarisation that reverses by the layered hexagonal structure, in μC/cm²": {"r²SCAN+rVV10": -1.3, "r²SCAN": -1.2, "PBEsol": -1.1, "LDA": -1.2, "methods_agree_on_the_sign": "yes"}}, "r²SCAN+rVV10_structure_at_the_top_by_the_layered_hexagonal_structure": {"cell_A": [[10.203, 0.0, 0.0], [0.0, 11.781, 0.0], [0.0, 0.0, 8.781]], "fractional_positions": {"Al": "0.0032 0.0024 0.9786; 0.1547 0.2511 0.9807; 0.0073 0.1647 0.2393; 0.1600 0.4215 0.2439; 0.0004 0.0002 0.4866; 0.1621 0.2540 0.4855; 0.0053 0.1652 0.7270; 0.1616 0.4144 0.7217; 0.1569 0.7561 0.9835; 0.0029 0.6668 0.2374; 0.1648 0.9134 0.2388; 0.9981 0.5038 0.4903; 0.1595 0.7483 0.4821; 0.0044 0.6722 0.7283; 0.1599 0.9148 0.7273; 0.4948 0.2537 0.4904; 0.3212 0.1717 0.7353; 0.4947 0.4199 0.7267; 0.3201 0.6683 0.2327; 0.5000 0.9125 0.2388; 0.3231 0.5028 0.4895; 0.3227 0.6691 0.7327; 0.6747 0.9965 0.9822; 0.8429 0.2394 0.9870; 0.6753 0.9968 0.4833; 0.8414 0.2468 0.4801; 0.8392 0.4086 0.7306; 0.8420 0.7548 0.9832; 0.6763 0.6660 0.2381; 0.6735 0.4954 0.4885; 0.8428 0.7520 0.4812; 0.8453 0.9174 0.7340", "Sc": "0.9999 0.5031 0.9719; 0.3269 0.9956 0.9789; 0.4980 0.2506 0.9709; 0.3230 0.1709 0.2275; 0.4938 0.4255 0.2388; 0.3280 0.0028 0.4811; 0.3202 0.5024 0.9741; 0.5012 0.7480 0.9834; 0.4970 0.7412 0.4756; 0.5045 0.9176 0.7250; 0.6665 0.1619 0.2335; 0.8412 0.4129 0.2344; 0.6755 0.1669 0.7262; 0.6731 0.4982 0.9751; 0.8418 0.9165 0.2273; 0.6791 0.6667 0.7231", "N": "0.0183 0.0072 0.2141; 0.1508 0.2634 0.2186; 0.0051 0.1632 0.4690; 0.1604 0.4179 0.4770; 0.0026 0.0026 0.7150; 0.1622 0.2515 0.7110; 0.0021 0.1623 0.9613; 0.1594 0.4051 0.9525; 0.0095 0.5087 0.2201; 0.1603 0.7535 0.2194; 0.0004 0.6654 0.4685; 0.1535 0.9098 0.4701; 0.9970 0.5047 0.7129; 0.1652 0.7518 0.7105; 0.0002 0.6793 0.9610; 0.1520 0.9119 0.9588; 0.3318 0.9862 0.2207; 0.4973 0.2542 0.2161; 0.3285 0.1806 0.4688; 0.4969 0.4217 0.4802; 0.3205 0.0065 0.7179; 0.4861 0.2536 0.7154; 0.3146 0.1717 0.9648; 0.4960 0.4229 0.9556; 0.3145 0.5067 0.2218; 0.4992 0.7445 0.2231; 0.3151 0.6622 0.4624; 0.5109 0.9195 0.4671; 0.3256 0.5036 0.7117; 0.4901 0.7396 0.7160; 0.3144 0.6776 0.9666; 0.5128 0.9216 0.9659; 0.6590 0.9887 0.2171; 0.8474 0.2376 0.2227; 0.6662 0.1677 0.4720; 0.8383 0.4130 0.4734; 0.6856 0.9930 0.7112; 0.8511 0.2506 0.7071; 0.6815 0.1586 0.9671; 0.8378 0.3973 0.9611; 0.6705 0.5075 0.2208; 0.8396 0.7413 0.2192; 0.6839 0.6601 0.4668; 0.8398 0.9178 0.4682; 0.6715 0.4857 0.7121; 0.8514 0.7593 0.7092; 0.6854 0.6737 0.9659; 0.8399 0.9184 0.9649"}}, "notes_on_the_results": {"doubts": ["In LDA no saddle was found near the free path's top, so it has no value there."]}, "run_times": ["one route's r²SCAN+rVV10 relaxations and elastic bands in our DFT code, with starts and steps from PET-MAD (96 atoms): 314 s on 16 vCPUs (AMD EPYC).", "a search for paths with PET-MAD, and its r²SCAN+rVV10 saddles in our DFT code, 2 runs (96 atoms): 4,481 to 11,788 s each on 8 vCPUs (Intel Xeon).", "r²SCAN+rVV10 single points in our DFT code, with a search for lower electronic states and Bader charges (96 atoms): 927 s on 8 vCPUs (Intel Xeon).", "the phases, bands and saddle relaxed again in r²SCAN, in our DFT code, with steps from PET-MAD (96 atoms): 456 s on 8 vCPUs (AMD EPYC).", "r²SCAN single points in our DFT code, with a search for lower electronic states (96 atoms): 244 s on 8 vCPUs (AMD EPYC).", "the phases, bands and saddle relaxed again in PBEsol, in our DFT code, with steps from PET-MAD (96 atoms): 639 s on 8 vCPUs (Intel Xeon).", "PBEsol single points in our DFT code, with a search for lower electronic states (96 atoms): 157 s on 8 vCPUs (Intel Xeon).", "the phases, bands and saddle relaxed again in LDA, in our DFT code, with steps from PET-MAD (96 atoms): 409 s on 8 vCPUs (AMD EPYC).", "LDA single points in our DFT code, with a search for lower electronic states (96 atoms): 116 s on 8 vCPUs (Intel Xeon).", "HSE06 single points in our DFT code, with a search for lower electronic states (96 atoms): 1,418 s on 16 vCPUs (Intel Xeon).", "r²SCAN+rVV10 single points in our DFT code, with a search for lower electronic states and Berry phases (96 atoms): 168 s on 16 vCPUs (AMD EPYC).", "r²SCAN single points in our DFT code, with a search for lower electronic states and Berry phases (96 atoms): 332 s on 8 vCPUs (AMD EPYC).", "PBEsol single points in our DFT code, with a search for lower electronic states and Berry phases (96 atoms): 99 s on 8 vCPUs (AMD EPYC).", "LDA single points in our DFT code, with a search for lower electronic states and Berry phases (96 atoms): 389 s on 8 vCPUs (Intel Xeon)."]}